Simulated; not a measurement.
{"formula": "Sr3FeN3", "space_group": "P6_3/m", "property": "Bader charges", "method": {"name": "r²SCAN, with Bader's analysis of the density", "program": "our DFT code", "known_error": "In our tests on over 100 crystals, our DFT code's and VASP's mean charges of an element differed by 0.01 e in the median, and by about 0.3 e at most, in perchlorates, where our DFT code's match a calculation with all the electrons."}, "notes": ["A Bader charge is not an oxidation state: in a salt it's usually smaller, and in an alloy it also counts how the atoms share the space.", "Our own script averages the atoms' charges, and gives any maximum of the density on a bond between two like atoms of a non-metal or metalloid to those atoms.", "Electrons between the atoms, as in an electride, count as an atom's unless the density has a maximum there.", "The remaining notes are on the crystal's structure and ground state.", "r²SCAN can give a metal moments that are too large, or that the real one lacks, and can choose the wrong order."], "caution": "The crystal's structure or ground state is in some doubt; see the notes after the results.", "values": {"mean_charges_e": {"Sr": 1.37, "Fe": 0.81, "N": -1.61}, "mean_basin_volumes_Å3": {"Sr": 20.1, "Fe": 14.6, "N": 18.2}, "electrons_outside_the_atoms_per_formula_unit": 0.12}, "structure": {"cell": {"a": 7.612, "c": 5.284}, "sites": [["Sr", "6h", 0.3602, 0.0848, 0.25], ["Fe", "2c", "1/3", "2/3", 0.25], ["N", "6h", 0.1171, 0.6887, 0.25]], "relaxed_in": "r²SCAN", "starting_structure": "a calculated one from the Materials Project"}, "ground_state": {"method": "r²SCAN", "program": "our DFT code", "energy_above_hull_meV_per_atom": 0, "magnetic_order": "antiferromagnetic"}, "notes_on_the_results": {"notes": ["The density has maxima away from the nuclei, whose 0.12 electrons per formula unit belong to no atom.", "The basins leave out 2% of the cell, where the density is under 0.001 electrons per bohr³ or belongs to no atom.", "The remaining notes are on the crystal's structure and ground state.", "The ground state's bands, in r²SCAN, touch or overlap only slightly, and that functional can close a real gap."]}, "run_times": {"this_property": ["Our DFT code, r²SCAN single point with Bader charges (14 atoms, 490 k-points, spin-polarised): 62 s on 16 vCPUs (AMD EPYC)."]}}